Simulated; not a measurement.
{"formula": "MgSnO3", "space_group": "I4/mcm", "property": "dielectric response", "method": {"name": "r²SCAN perturbation theory, at 0 K", "program": "dft", "known_error": "In our tests against measurements, in r²SCAN, electronic permittivities of main-group and closed-shell compounds were typically 4% too high (65 crystals)."}, "notes": ["The indices and the reflectance, at normal incidence, hold well below the gap and above the vibrations, and the polarisability is by Clausius and Mossotti's relation. A single permittivity is a mean over directions, and the single index and the reflectance follow from the mean electronic permittivity. The principal indices are listed lowest first, and the birefringence is their spread.", "Tensors have x along a and y in the plane of a and b, and a Born tensor is that of the atom at its site's listed position, with a row for each direction of the field. An element's sites are numbered in the structure's order.", "The listed frequencies are harmonic, at Γ and transverse, with each degenerate set given once, and a negative one is imaginary. Stability away from Γ wasn't calculated.", "The values leave out spin–orbit coupling.", "The remaining notes are on the crystal's structure and ground state.", "The gap of an oxide of Zn, Cd, In or tetravalent Sn in r²SCAN is often half the real one."], "values": {"static_permittivity": null, "electronic_permittivity": 3.79, "ionic_permittivity": null, "refractive_index": 1.95, "principal_refractive_indices": [1.93, 1.954, 1.954], "birefringence": 0.023, "reflectance_below_the_gap": 0.103, "electronic_polarisability_Å3_per_formula_unit": 6.77, "static_permittivity_tensor": null, "electronic_permittivity_tensor": [[3.82, 0, 0], [0, 3.82, 0], [0, 0, 3.73]], "born_charges_e": [{"site": "Mg", "mean": 2.38, "tensor": [[2.32, 0, 0], [0, 2.32, 0], [0, 0, 2.51]]}, {"site": "Sn", "mean": 4.05, "tensor": [[4.05, -0.37, 0], [0.37, 4.05, 0], [0, 0, 4.04]]}, {"site": "O1", "mean": -2.18, "tensor": [[-1.73, 0, 0], [0, -1.73, 0], [0, 0, -3.08]]}, {"site": "O2", "mean": -2.13, "tensor": [[-2.32, 0.53, 0], [0.53, -2.32, 0], [0, 0, -1.73]]}], "infrared_active_frequencies_cm-1": [-195, -95, 217, 232, 301, 322, 648, 876], "permittivity_that_each_adds": null, "other_optical_frequencies_cm-1": [-298, -76, 125, 237, 341, 384, 449, 518, 539, 593, 878], "highest_polar_longitudinal_frequency_cm-1": 963}, "structure": {"cell": {"a": 5.491, "c": 7.815}, "sites": [["Mg", "4b", 0, 0.5, 0.25], ["Sn", "4c", 0, 0, 0], ["O", "4a", 0, 0, 0.25], ["O", "8h", 0.1615, 0.6615, 0]], "relaxed_in": "r²SCAN", "starting_structure": "a guess, made by putting other elements into another crystal's structure, and relaxing or resizing it with learned potentials"}, "ground_state": {"method": "r²SCAN", "program": "dft", "energy_above_hull_meV_per_atom": 369, "magnetic_order": "none"}, "notes_on_the_results": {"notes": ["The static permittivity is too unsure to count as a result. A vibration at Γ is imaginary, at 298i cm⁻¹, so in r²SCAN the crystal would distort, unless zero-point motion or heat holds it. The ions' response holds only at a minimum. Moving the atoms along the vibration at 298i cm⁻¹ would lower the space group to C2/c or C2/m, or further, depending on how its components are combined. From the electrons and the real vibrations alone, the static permittivity would be 8.03 in the plane of a and b and 6.38 along c, with a mean of 7.48. That leaves out a polar vibration that came out imaginary or at zero, so a real crystal's value may be far higher for a field along that vibration's dipole.", "The lowest optical vibration's kinetic energy is 95% O, and the highest one's 100% O.", "By site, the lowest vibration's kinetic energy is 58% O1 and 37% O2.", "The structure's symmetry forbids piezoelectricity.", "The remaining notes are on the crystal's structure and ground state.", "Another structure of this formula, one from the Materials Project in space group R-3, lies 360 meV per atom below the crystal."]}, "run_times": {"this_property": ["r²SCAN DFPT Γ-point phonons, permittivity and Born charges with their ground state (10 atoms, 5×5×5 k-mesh, further k-points of its own for the field's response): 17 s on 16 vCPUs (AMD EPYC)."]}}